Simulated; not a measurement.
{"formula": "CoNiGe2", "space_group": "Pmc2_1", "property": "orbital make-up of the electronic states", "method": {"name": "r²SCAN, with Löwdin's projections of the states", "program": "our DFT code", "known_error": "In our tests on 61 crystals, our DFT code and VASP agreed within 0.05 eV on a centre and 1 point on a share nine times in ten, but another choice of orbitals often changes a share by 10 to 60% of itself, and typically moves a centre by 0.1 eV, or by 0.3 for an early metal's d and 0.7 for a metal's p."}, "notes": ["Our DFT code projects the states on free atoms' orbitals, made orthogonal by Löwdin's method, and our own script averages over energy, so counts and shares are approximate.", "A shell's centre is the mean energy of the middle 80% of its filled states, over all its element's atoms, and its marks are the means around their 10% and 90% points. Its count includes its share of the bonds, so a formally empty shell has one too.", "Energies are from the Fermi level, and states are counted down to −12 eV, or −17 for Ge 4s and Ge 4p. A shell may have gaps between its marks, so its centre is a mean and needn't be a level. Weight in a distant band can pull a mark far out, and the centre too.", "Densities of states are of both spins, and are converged to about 5%, except beside narrow peaks and in dips. Those at the Fermi level are averaged over about 0.1 eV, so beside a steep edge they take in its tail.", "The rest of the states lies in shells that aren't named, such as most elements' outer s, or in no orbital, as between the atoms. Most metals' empty p shells aren't projected on, so their neighbours' counts and shares take in part of that weight.", "The remaining notes are on the crystal's structure and ground state.", "r²SCAN puts the magnetic metals Cr, Fe and Co too low in energy beside many of their compounds, so one that has been made can seem unstable, most of all where that element is among its competing phases."], "caution": "The crystal's structure or ground state is in some doubt; see the notes after the results.", "structure": {"cell": {"a": 3.395, "b": 5.9, "c": 5.233}, "sites": [["Co", "2a", 0, 0.049, 0], ["Ni", "2b", 0.5, 0.4442, 0.0082], ["Ge", "2a", 0, 0.326, 0.3133], ["Ge", "2b", 0.5, 0.1618, 0.6989]], "relaxed_in": "r²SCAN", "starting_structure": "a guess, made by putting other elements into another crystal's structure, and relaxing or resizing it with learned potentials"}, "values": {"filled_shells": {"Co 3d": {"electrons_per_atom": 8.0, "centre_eV": -1.87, "lower_mark_eV": -3.8, "upper_mark_eV": -0.7}, "Ni 3d": {"electrons_per_atom": 8.9, "centre_eV": -2.4, "lower_mark_eV": -4.0, "upper_mark_eV": -1.2}, "Ge 4s": {"electrons_per_atom": 1.5, "centre_eV": -9.02, "lower_mark_eV": -11.7, "upper_mark_eV": -4.2}, "Ge 4p": {"electrons_per_atom": 2.8, "centre_eV": -3.93, "lower_mark_eV": -8.3, "upper_mark_eV": -1.3}}, "states_at_the_fermi_level_per_eV_per_atom": 0.23, "mean_states_per_eV_per_atom_in_ranges_from_the_fermi_level": {"−1.5 to 0 eV": 0.95, "−0.3 to 0 eV": 0.18, "0 to 0.3 eV": 0.37, "0 to 1.5 eV": 0.37}, "shares_at_the_fermi_level_percent": {"Co 3d": 44, "Ge 4p": 26, "Ni 3d": 22, "Ge 4s": 4, "the rest": 4}, "states_at_the_fermi_level_per_eV_per_atom_of_its_element": {"Co 3d": 0.41, "Ni 3d": 0.2, "Ge 4s": 0.02, "Ge 4p": 0.12}}, "ground_state": {"method": "r²SCAN", "program": "our DFT code", "energy_above_hull_meV_per_atom": 4, "magnetic_order": "antiferromagnetic", "kind_of_order_is_decided_in_this_method": false}, "notes_on_the_results": {"notes": ["Within 1.5 eV of the Fermi level the density of states, per eV and atom and averaged over about 0.1 eV, is highest (1.64) at −1.15 eV. Within 1.5 eV of the Fermi level it is lowest (0.16) at −0.10 eV.", "The remaining notes are on the crystal's structure and ground state.", "The magnetic order is undecided, since the lowest states are too close to rank with confidence. DFT often gives a metal weak moments that the real one lacks, so this one's may not be real."]}, "run_times": {"this_property": ["Our DFT code, r²SCAN single point with density of states (16 atoms, 252 k-points, 1,430-point k-mesh for the density of states, spin-polarised): 2.4 min on 16 vCPUs (AMD EPYC)."]}}